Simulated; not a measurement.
{"formula": "BiMnS2Cl", "space_group": "Pnma", "property": "phonon spectrum", "method": {"name": "harmonic phonons by finite displacements in r²SCAN", "program": "The DFT code for the forces and phonopy 4.13 for the dynamical matrices, with our own scripts for the force constants, their interpolation and the sums", "known_error": "In our tests of r²SCAN on magnetic insulators, mostly with a U, the highest optical frequency at Γ, without any longitudinal shift, was typically 1% from the measured one and at worst 35% (17 crystals), and the entropy, which lacks the spins' part, up to 22% too low (4). Those tests had phonopy's usual interpolation, and not this one, which hasn't been tested against measurement. It's least sure for the softest sound waves, which it can make too stiff or too soft, and so for the displacements, above all in layers, chains or molecules."}, "notes": ["The force constants are from frozen waves at 8 distinct wavevectors, on a superlattice that is at least 7 Å across. One further wave was calculated apart, and the interpolation doesn't use it.", "Its magnetic state has less symmetry than its space group, as has any distortion that comes with it, which can split modes, and where it makes two kinds of one named point, the softer is listed.", "The LO–TO splitting is from Born charges and ε∞ found by perturbation theory with PBEsol+U, on the crystal as relaxed in PBEsol+U, with a U of 3.9 eV on Mn, so the longitudinal modes and the highest frequency are less sure than the rest.", "The optical frequencies at Γ are without the shift of the longitudinal modes.", "On a superlattice under 10 Å across the displacements may be off by 5% or more, since it has few of the long waves on which they rest.", "The sums over the modes are given whether or not the crystal survives to each temperature, and leave out anharmonicity, thermal expansion and the spins' part.", "An instability between the calculated wavevectors could be missed, as could a weak one to a uniform strain.", "The Debye temperature is that of a Debye spectrum with the same mean frequency, and can lie far from the usual one, which rests on the sound waves.", "Wavevectors q are in the reciprocal axes of the conventional cell.", "The vibrations are calculated without spin–orbit coupling, which can shift them with such heavy atoms.", "The remaining notes are on the crystal's structure and ground state.", "Without spin–orbit coupling, the gap in r²SCAN of a compound of Pb, Bi or Po can be far wider than the real one, as it is in PbTe and Bi₂Te₃.", "With spin–orbit coupling a gap in r²SCAN is usually too narrow, so it needn't be nearer the real one than the gap without.", "r²SCAN can choose the wrong magnetic order, or give one to a crystal that really has none."], "caution": "The crystal's structure or ground state is in some doubt; see the notes after the results.", "structure": {"cell": {"a": 9.417, "b": 3.889, "c": 12.356}, "sites": [["Bi", "4c", 0.1997, 0.25, 0.0316], ["Mn", "4c", 0.4988, 0.25, 0.7589], ["S", "4c", 0.252, 0.25, 0.6782], ["S", "4c", 0.447, 0.25, 0.3835], ["Cl", "4c", 0.0612, 0.25, 0.3858]], "relaxed_in": "r²SCAN", "starting_structure": "a measured one from the Crystallography Open Database"}, "values": {"has_imaginary_modes": false, "highest_frequency_cm-1": 318, "optical_frequencies_at_gamma_cm-1": [37, 37, 38, 45, 46, 50, 56, 65, 67, 71, 72, 76, 77, 77, 84, 99, 107, 112, 119, 119, 120, 125, 128, 130, 136, 140, 150, 151, 151, 154, 165, 172, 185, 187, 190, 190, 194, 208, 212, 213, 225, 225, 225, 227, 233, 255, 261, 269, 275, 280, 281, 283, 288, 299, 305, 306, 317], "highest_longitudinal_frequency_at_gamma_cm-1": 318, "frequencies_at_zone_boundary_cm-1": {"q = (0, 0, 1/2)": [28, 28, 28, 28, 38, 38, 40, 40, 56, 56, 65, 65, 72, 72, 74, 74, 76, 76, 103, 103, 115, 115, 123, 123, 127, 127, 134, 134, 142, 142, 154, 154, 170, 170, 188, 188, 189, 189, 198, 198, 211, 211, 225, 225, 226, 226, 230, 230, 265, 265, 274, 274, 280, 280, 290, 290, 300, 300, 315, 315], "q = (1/2, 0, 1/2)": [29, 29, 31, 31, 38, 38, 46, 46, 54, 54, 67, 67, 74, 74, 77, 77, 97, 97, 100, 100, 106, 106, 122, 122, 130, 130, 139, 139, 154, 154, 155, 155, 160, 160, 179, 179, 188, 188, 188, 188, 207, 207, 217, 217, 227, 227, 230, 230, 254, 254, 271, 271, 285, 285, 295, 295, 311, 311, 311, 311], "q = (1/2, 0, 0)": [29, 29, 35, 35, 38, 38, 42, 42, 54, 54, 69, 69, 71, 71, 73, 73, 99, 99, 105, 105, 106, 106, 119, 119, 129, 129, 142, 142, 148, 148, 151, 151, 160, 160, 172, 172, 189, 189, 198, 198, 207, 207, 216, 216, 225, 225, 231, 231, 254, 254, 271, 271, 284, 284, 300, 300, 309, 309, 312, 312], "q = (1/2, 1/2, 1/2)": [44, 44, 44, 44, 61, 61, 61, 61, 84, 84, 84, 84, 88, 88, 88, 88, 113, 113, 113, 113, 122, 122, 122, 122, 139, 139, 139, 139, 163, 163, 164, 164, 173, 173, 174, 174, 190, 190, 190, 190, 218, 218, 218, 218, 242, 242, 243, 243, 253, 253, 253, 253, 284, 284, 285, 285, 294, 294, 294, 294], "q = (1/2, 1/2, 0)": [44, 44, 44, 44, 61, 61, 61, 61, 84, 84, 84, 84, 88, 88, 88, 88, 112, 112, 112, 112, 121, 121, 121, 121, 139, 139, 139, 139, 164, 164, 165, 165, 173, 173, 174, 174, 191, 191, 192, 192, 216, 216, 216, 216, 245, 245, 245, 245, 252, 252, 252, 252, 284, 284, 285, 285, 294, 294, 294, 294], "q = (0, 1/2, 0)": [44, 44, 46, 46, 60, 60, 63, 63, 83, 83, 84, 84, 90, 90, 92, 92, 104, 104, 110, 110, 115, 115, 117, 117, 125, 125, 154, 155, 161, 162, 162, 163, 182, 182, 184, 185, 188, 188, 194, 194, 212, 213, 217, 217, 239, 239, 246, 246, 249, 249, 259, 260, 278, 280, 285, 285, 293, 294, 295, 295], "q = (0, 1/2, 1/2)": [45, 45, 46, 46, 61, 61, 62, 62, 78, 78, 84, 84, 90, 90, 97, 97, 105, 105, 111, 111, 114, 114, 122, 122, 122, 122, 152, 152, 159, 159, 168, 168, 170, 170, 180, 180, 190, 190, 199, 199, 218, 218, 218, 218, 238, 238, 243, 243, 254, 254, 256, 256, 278, 278, 289, 289, 290, 290, 296, 296]}, "dispersion_cm-1": {"(ζ, 0, 0)": {"ζ = 0": [0, 0, 0, 37, 37, 38, 45, 46, 50, 56, 65, 67, 71, 72, 77, 77, 83, 85, 99, 108, 112, 119, 119, 120, 125, 128, 136, 139, 140, 150, 151, 151, 154, 172, 182, 185, 187, 190, 190, 194, 208, 212, 213, 225, 225, 227, 227, 233, 255, 269, 269, 275, 281, 283, 288, 299, 305, 306, 311, 318], "ζ = 1/4*": [18, 19, 29, 35, 37, 38, 43, 48, 50, 53, 66, 66, 72, 72, 76, 80, 84, 93, 102, 108, 111, 113, 119, 120, 127, 129, 139, 140, 144, 147, 150, 151, 155, 170, 178, 180, 188, 190, 193, 194, 207, 211, 213, 224, 225, 225, 229, 233, 255, 259, 270, 273, 283, 284, 292, 302, 305, 308, 311, 316], "ζ = 1/2": [29, 29, 35, 35, 38, 38, 42, 42, 54, 54, 69, 69, 71, 71, 73, 73, 99, 99, 105, 105, 106, 106, 119, 119, 129, 129, 142, 142, 148, 148, 151, 151, 160, 160, 172, 172, 189, 189, 198, 198, 207, 207, 216, 216, 225, 225, 231, 231, 254, 254, 271, 271, 284, 284, 300, 300, 309, 309, 312, 312]}, "(0, ζ, 0)": {"ζ = 0": [0, 0, 0, 37, 37, 38, 45, 46, 50, 56, 67, 69, 71, 72, 76, 77, 77, 83, 99, 107, 112, 119, 119, 120, 128, 130, 136, 138, 150, 151, 151, 154, 165, 172, 185, 187, 190, 190, 194, 208, 212, 213, 221, 225, 225, 225, 227, 255, 261, 264, 269, 275, 280, 281, 283, 288, 299, 305, 306, 317], "ζ = 1/4*": [37, 43, 44, 49, 50, 62, 63, 63, 67, 71, 77, 77, 81, 84, 91, 94, 98, 98, 110, 112, 113, 115, 116, 117, 123, 129, 151, 153, 157, 160, 162, 168, 170, 177, 179, 180, 186, 191, 195, 203, 206, 216, 218, 228, 236, 237, 240, 242, 247, 248, 268, 269, 279, 282, 285, 288, 290, 296, 301, 301], "ζ = 1/2": [44, 44, 46, 46, 60, 60, 63, 63, 83, 83, 84, 84, 90, 90, 92, 92, 104, 104, 110, 110, 115, 115, 117, 117, 125, 125, 154, 155, 161, 162, 162, 163, 182, 182, 184, 185, 188, 188, 194, 194, 212, 213, 217, 217, 239, 239, 246, 246, 249, 249, 259, 260, 278, 280, 285, 285, 293, 294, 295, 295]}, "(0, 0, ζ)": {"ζ = 0": [0, 0, 0, 37, 37, 38, 45, 46, 50, 56, 65, 67, 71, 72, 76, 77, 77, 83, 104, 107, 112, 119, 119, 120, 125, 128, 130, 136, 140, 150, 151, 151, 165, 172, 185, 187, 190, 190, 194, 207, 212, 213, 221, 225, 225, 225, 227, 233, 261, 269, 272, 275, 280, 281, 286, 288, 299, 306, 309, 317], "ζ = 1/4*": [15, 15, 21, 34, 38, 38, 40, 46, 54, 56, 65, 68, 69, 74, 75, 75, 77, 80, 104, 104, 114, 117, 121, 122, 126, 128, 132, 136, 140, 147, 151, 154, 167, 172, 187, 188, 189, 189, 194, 205, 210, 213, 223, 225, 225, 227, 228, 232, 263, 267, 273, 275, 280, 280, 288, 289, 299, 303, 312, 316], "ζ = 1/2": [28, 28, 28, 28, 38, 38, 40, 40, 56, 56, 65, 65, 72, 72, 74, 74, 76, 76, 103, 103, 115, 115, 123, 123, 127, 127, 134, 134, 142, 142, 154, 154, 170, 170, 188, 188, 189, 189, 198, 198, 211, 211, 225, 225, 226, 226, 230, 230, 265, 265, 274, 274, 280, 280, 290, 290, 300, 300, 315, 315]}}, "density_of_states": {"bin_width_cm-1": 20, "percent_of_modes": [0, 2, 10, 7, 9, 10, 5, 7, 8, 7, 7, 5, 7, 2, 10, 3]}, "mean_frequency_cm-1": 162, "mean_frequency_by_element_cm-1": {"Bi": 77, "Mn": 132, "S": 229, "Cl": 143}, "debye_temperature_of_the_mean_frequency_K": 311, "widest_gap_cm-1": 0, "zero_point_energy_meV_per_atom": 30.2, "vibrational_free_energy_meV_per_atom": {"50 K": 29, "100 K": 25, "200 K": 3, "298 K": -29, "600 K": -170, "1000 K": -416}, "vibrational_entropy_J_per_K_mol_atoms": {"50 K": 4.9, "100 K": 13.3, "200 K": 26.7, "298 K": 35.8, "600 K": 52.6, "1000 K": 65.3}, "isochoric_heat_capacity_J_per_K_mol_atoms": {"50 K": 8.3, "100 K": 16.1, "200 K": 21.9, "298 K": 23.4, "600 K": 24.6, "1000 K": 24.8}, "isochoric_specific_heat_at_298_K_J_per_g_K": 0.323, "mean_on_site_force_constant_N_per_m": {"Bi": 113, "Mn": 66, "S": 107, "Cl": 47}, "rms_displacement_along_one_axis_at_298_K_Å": {"Bi": 0.11, "Mn": 0.116, "S": 0.098, "Cl": 0.123}, "rms_displacement_along_one_axis_at_0_K_Å": {"Bi": 0.037, "Mn": 0.053, "S": 0.052, "Cl": 0.061}, "rms_displacement_by_axis_at_298_K_Å": {"Bi": {"a": 0.11, "b": 0.101, "c": 0.118}, "Mn": {"a": 0.109, "b": 0.119, "c": 0.119}, "S": {"a": 0.095, "b": 0.096, "c": 0.104}, "Cl": {"a": 0.135, "b": 0.115, "c": 0.117}}}, "ground_state": {"method": "r²SCAN", "program": "dft", "energy_above_hull_meV_per_atom": 0, "magnetic_order": "antiferromagnetic"}, "notes_on_the_results": {"notes": ["For the interpolation, each force constant, apart from the dipoles' part, which is summed by Ewald's method, is shared among its pair's periodic images, with weights that fall as the seventh power of their distance, and the shares are then adjusted to meet Born and Huang's conditions of rotational invariance and zero stress. That leaves the modes at the superlattice's own wavevectors as they were calculated.", "Calculated apart, the lowest mode is 31 cm⁻¹ at q = (1/6, 1/6, 0), where the interpolation gives 31.", "The zone's boundary is listed only where a wave doubles the cell. The softest mode there has 64% of its kinetic energy on Bi, 16% on S and 12% on Mn.", "The spectrum has no gap wider than 6 cm⁻¹.", "The forces are those of its calculated antiferromagnetic order at 0 K.", "The dispersion's lines are in the reciprocal axes of the conventional cell, and run from Γ up to the wave that doubles the primitive cell. A point with * is interpolated, which is least sure for the lowest branches, and can make a real mode imaginary, or an imaginary one real. At ζ = 0 the longitudinal modes have their shift for that direction. On a superlattice under 10 Å across, a low mode with * can be off by half or more, as one was in our test of HfVGe. The moments make some equivalent directions unlike. Each line is only one of those, and its indices don't say which.", "The remaining notes are on the crystal's structure and ground state.", "The ground state's band edges weren't searched for again with spin–orbit coupling, so its gap with that may be too wide."]}, "run_times": {"this_property": ["r²SCAN single point, 140 runs (spin-polarised): from 49 s (40 atoms, 32 k-points) to 3.6 min (80 atoms, 16 k-points) on 16 vCPUs (AMD EPYC), summing to 4.6 h.", "r²SCAN single point, 15 runs (240 atoms, 9 k-points, spin-polarised): 8.0 to 11 min each on 32 vCPUs (AMD EPYC), summing to 2.3 h.", "PBEsol+U single point, 2 runs (40 atoms, spin-polarised): 42 s (12 k-points) and 1.7 min (54 k-points) on 4 vCPUs (Intel Xeon).", "PBEsol+U relaxation (40 atoms, 12 k-points, spin-polarised, 9 steps): 24 s on 16 vCPUs (AMD EPYC).", "PBEsol+U single point with band energies (40 atoms, 54 k-points, bands at 56 k-points, spin-polarised): 72 s on 16 vCPUs (AMD EPYC).", "PBEsol+U single point with band energies (40 atoms, 54 k-points, bands at 33 k-points, spin-polarised): 2.9 min on 4 vCPUs (Intel Xeon Platinum 8488C).", "PBEsol+U DFPT permittivity and Born charges with their ground state (40 atoms, 24 k-points, further k-points of its own for the field's response, spin-polarised): 3.6 min on 16 vCPUs (AMD EPYC).", "phonopy, phonon spectrum and thermal properties from given force constants (20 atoms): 4 s on 4 vCPUs (AMD EPYC).", "phonopy, phonon spectrum and thermal properties from given force constants (20 atoms): 38 s on 1 vCPU (Intel Xeon).", "phonopy, phonon density of states from given force constants (20 atoms): 9 s on 1 vCPU (Intel Xeon).", "phonopy, phonon dispersion from given force constants (20 atoms): 1 s on 1 vCPU (Intel Xeon).", "Together these used 150 vCPU-hours."]}}